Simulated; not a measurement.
{"series": "Guests put into the same voids of amorphous Ir₄₅Ta₅₅, in which only the guest changes", "guest": "Re", "host": "amorphous Ir₄₅Ta₅₅", "what": "One extra Re atom, put in turn into each cell's roomiest void and the roomiest that lies 4.5 Å or more from that, and the lowest way that was found out of the place in which it comes to rest. That can be the site of a host atom, which it has pushed away. These are single hops, often uphill or with neighbours moving too, and not a path across the film.", "method": "Plane-wave PAW DFT in our DFT code, in neutral cells at the host's own lattice, with a Gaussian smearing of 0.1 eV and no vibrational terms. r²SCAN relaxed the atoms to about 0.025 eV/Å, and ran climbing-image elastic bands to 0.06, at the one k-point (¼, ¼, ¼) and without the program's default test that a top has only one unstable direction. Its energies are single points with a search for lower electronic states, on a shifted 2×2×2 mesh, with a smooth cutoff centred on 570 eV, and are extrapolated to no smearing. PBEsol and RPBE have the same structures, scaled to the host's volume in that functional, with no relaxation or search of their own, so a very low barrier can come out negative. They start from r²SCAN's state, or for a foreign guest from V to Ni afresh, with a moment on it.", "search": "The learned potential PET-MAD-S 1.6 let the guest fall, up to six times, to any lower state that it found within 2 Å or behind a barrier under 0.3 eV. It then pulled it in up to 16 directions until it rested in a well 2 Å or more away, and relaxed up to six of those paths. r²SCAN ran up to four of the lowest. From r²SCAN's start, another learned potential then made bands to up to 32 points around the guest, and r²SCAN ran up to three of the lowest. Where r²SCAN met a lower start, both searches proposed again from there, for up to six rounds in all. r²SCAN's lowest band from the last start that moves the guest 1.8 Å or more is given, with any that ends in a well preferred.", "definitions": "The solution energy is the cell's with the guest, less the host's and that of an atom of the guest's element. Where the host relaxed to a lower state once the guest was taken out, that state is the reference (host_settled_by_eV). The barrier is the path's top over its start, and the top over the element is the sum of those two. Any settling of the glass along the path counts in its top and end. An element's reference is its crystal, relaxed in each functional: hexagonal close-packed Re. A rate is (kT/h) exp(−barrier/kT), with that prefactor assumed, for a guest that is already at the start. It ignores the hop back, and so is no rate of diffusion. Neighbours lie within 0.45 Å of the sum of the two covalent radii. Charges and volumes are Bader's, and are null where the program warned of unstable basins at or beside the guest, and for Be, whose charges proved erratic. Moments are Hirshfeld's, and in a host that is otherwise no magnet a small one on the cell alone may be an artefact. atoms_near lists those within 3.6 Å of the guest, by their x, y and z from it in Å. band is at the one k-point, and gives each image's distance of the guest from its start in Å, and its energy in eV. Of the other bands, an unfinished one was usually stopped as too high, so its top is no saddle, and one to no well ends under 0.05 eV below its top. band's_warnings are the program's own codes. estimated_change_at_a_relaxed_volume_eV comes from the pressures and the bulk modulus, and isn't included in any value.", "lab_check": "This missed its check. In 16 scored cases in glasses of metals alone, the main method's mean barrier was on average 48% from the measured activation energy of diffusion (Hahn et al., 1987; Dörner and Mehrer, 1991; Sharma et al., 1994; Faupel et al., 2003; Rigoni et al., 2024), and too low in all, where our mark was 20%. So these single hops' barriers and rates shouldn't be taken for those of long-range diffusion. Changes between guests in one glass were off by a mean of 0.18 eV, or 65% of their measured size, and 8 of the 8 over 0.3 eV had the right sign. Ag's mean barrier in CuZr was 32% over a doubtful measurement that we had set aside beforehand. No solution energy was checked.", "known_errors": "Sites differ, so in nitrides and carbides a case's mean solution energy has a standard error of about 0.24 eV (34% of its typical size), and its mean barrier one of 0.23 eV (18%). In other hosts those are 0.16 eV (26%) and 0.18 eV (16%). A missed path leaves a barrier too high, and a missed site leaves a solution energy too high and usually its barrier too low. A settling of the glass that no run exposed counts as binding, and leaves a solution energy too low. The later rounds of the search lowered the first round's top by over 0.1 eV in 161 of 791 voids. In 5% of hops the motion across the top is chiefly the host's, so the barrier of the guest's own step may differ. In 15 cases, a search twice as hard from another seed moved 90 solution energies by a mean of 0.24 eV (31% of their mean size): 22 down and 14 up by over 0.1 eV, and at worst by 2.0. It moved 88 barriers by a mean of 0.29 eV (22% of their mean size): 22 down and 24 up by over 0.1 eV, and at worst by 2.5. It moved those 15 cases' mean barriers by a mean of 0.16 eV (12% of their mean size). Going from the one k-point to the mesh moved 1309 barriers of voids and vacancies by a mean of 0.05 eV (5% of their mean size), and a 3×3×3 mesh then moved 16 voids' barriers by a mean of 0.02 eV (1% of their mean size). VASP's r²SCAN, on the same structures, differed from 23 barriers by a mean of 0.005 eV (0.5% of their mean size). The test of a top's order left 13 voids' barriers unchanged, 12 of them in metallic glasses. Three more, in trial cells of nitrides, gave no comparison, as the repeat found a lower start. No larger cell was tried.", "the_host": {"cells": "3 periodic cells with no surface, chosen from four or five for a low energy and no strong Bragg peak, though so small a cell can be partly ordered or demixed. Learned potentials quenched them from the melt (NEP89, under 1 GPa, at about 40 and 100 K/ps; PET-MAD-S 1.6 at about 70 K/ps). The learned PET-MAD-S 1.6 annealed each briefly and kept whichever of 630 or more local disturbances, swaps of unlike atoms among them, lowered it, and r²SCAN relaxed it to about zero stress. Such a glass can still settle further, and a deposited film can be more porous, less pure or crystalline.", "atoms_in_a_cell": {"Ir": 45, "Ta": 55}, "in_r²SCAN_without_spin": {"density_g_cm3": 18.39, "one_cell's_rough_bulk_modulus_GPa": 260, "states_at_the_Fermi_level_per_eV_and_atom": 0.63, "mean_Bader_charges_e": {"Ir": -1.43, "Ta": 1.17}}}, "over_the_voids": {"solution_energy_eV": {"count": 6, "mean": {"PBEsol": 0.48, "RPBE": 0.55}, "r²SCAN's_range": [-0.1], "r²SCAN's_standard_error": 0.18, "methods'_agreement_beyond_0.05_eV": {"on_each_member's_sign": {"agree": 6, "disagree": 0}, "on_each_pair's_order": {"agree": 13, "disagree": 0, "too_close_to_tell": 2}}}, "barrier_eV": {"count": 6, "mean": {"PBEsol": 1.59, "RPBE": 1.49}, "r²SCAN's_range": [3.17], "r²SCAN's_standard_error": 0.34, "methods'_agreement_beyond_0.05_eV": {"on_each_member's_sign": {"agree": 6, "disagree": 0}, "on_each_pair's_order": {"agree": 13, "disagree": 1, "too_close_to_tell": 1}}}, "top_over_the_element_eV": {"count": 6, "mean": {"r²SCAN": 2.19, "PBEsol": 2.06, "RPBE": 2.04}, "r²SCAN's_range": [1.38, 4.16], "r²SCAN's_standard_error": 0.41, "methods'_agreement_beyond_0.05_eV": {"on_each_member's_sign": {"agree": 6, "disagree": 0}, "on_each_pair's_order": {"agree": 15, "disagree": 0}}}}, "voids": [{"cell": 1, "took_the_site_of_a_host_atom": "Ir", "solution_energy_eV": {"PBEsol": 0.76, "RPBE": 0.79}, "barrier_eV": {"r²SCAN": 1.46, "PBEsol": 1.42, "RPBE": 1.32}, "top_over_the_element_eV": {"r²SCAN": 2.27, "PBEsol": 2.18, "RPBE": 2.11}, "end_over_start_eV": {"r²SCAN": 0.54, "PBEsol": 0.38, "RPBE": 0.54}, "log10_of_the_hop's_rate_per_s": {"100 °C": {"r²SCAN": -6.8, "PBEsol": -6.3, "RPBE": -5.0, "spread": 1.8}, "400 °C": {"r²SCAN": 2.2, "PBEsol": 2.5, "RPBE": 3.2, "spread": 1.0}}, "in_r²SCAN": {"start's_distance_from_the_void_Å": 1.3, "at_the_start": {"neighbours": {"Ir": {"count": 2, "shortest_Å": 2.6, "mean_Å": 2.9}, "Ta": {"count": 10, "shortest_Å": 2.49, "mean_Å": 2.94}}, "charge_e": -1.11, "volume_Å³": 20.3, "moment_μB": 0.0}, "host_atoms_displaced_over_1_Å_at_the_start": {"Ir": 1}, "rise_in_the_cell's_pressure_on_insertion_GPa": 2.06, "estimated_change_at_a_relaxed_volume_eV": {"solution_energy": -0.09, "barrier": -0.05}, "at_the_top": {"neighbours": {"Ir": {"count": 3, "shortest_Å": 2.46, "mean_Å": 2.61}, "Ta": {"count": 7, "shortest_Å": 2.53, "mean_Å": 2.82}}, "charge_e": -0.81, "volume_Å³": 17.8, "moment_μB": 0.0, "atoms_near": "Ir 1.80 -1.55 -0.67; Ir -2.05 1.29 -0.45; Ta 0.63 0.73 -2.34; Ta 1.80 1.19 1.37; Ta -1.19 0.73 2.22; Ta -0.47 -2.54 0.54; Ta -1.71 -1.19 -1.79; Ir 1.09 -1.29 2.37; Ta 0.29 3.08 -0.15; Ta -3.17 -1.49 0.63"}, "moving_most_across_the_top": "Ta, 2.6 Å from the guest", "at_the_end": {"neighbours": {"Ir": {"count": 5, "shortest_Å": 2.76, "mean_Å": 2.9}, "Ta": {"count": 8, "shortest_Å": 2.64, "mean_Å": 3.05}}, "charge_e": -0.43, "volume_Å³": 18.7, "moment_μB": 0.0}, "jump_Å": 2.46, "neighbours_left_behind": 5, "other_atoms_that_moved_over_1_Å": ["Ta 2.4", "Ir 2.0"], "band": [[0.0, 0.0], [0.3, 0.16], [0.6, 0.6], [0.9, 1.33], [1.1, 1.31], [1.3, 1.45], [1.5, 1.33], [1.9, 1.08], [2.1, 0.91], [2.4, 0.85], [2.5, 0.59]], "other_bands'_tops_eV": ["1.78 (unfinished)", "3.17 (unfinished)", "4.35 (unfinished)"], "moved_with_spin": false, "rise_in_the_cell's_pressure_from_start_to_top_GPa": 0.48}}, {"cell": 1, "solution_energy_eV": {"r²SCAN": 0.29, "PBEsol": 0.19, "RPBE": 0.31}, "end_over_start_eV": {"PBEsol": 1.05, "RPBE": 0.84}, "log10_of_the_hop's_rate_per_s": {"100 °C": {"r²SCAN": -9.0, "PBEsol": -9.6, "RPBE": -7.9, "spread": 1.7}, "400 °C": {"r²SCAN": 1.0, "PBEsol": 0.7, "RPBE": 1.6, "spread": 0.9}}, "in_r²SCAN": {"start's_distance_from_the_void_Å": 0.9, "at_the_start": {"neighbours": {"Ir": {"count": 5, "shortest_Å": 2.73, "mean_Å": 2.88}, "Ta": {"count": 7, "shortest_Å": 2.48, "mean_Å": 2.78}}, "charge_e": -0.73, "volume_Å³": 17.4, "moment_μB": 0.0}, "host_atoms_displaced_over_1_Å_at_the_start": {}, "rise_in_the_cell's_pressure_on_insertion_GPa": 1.71, "estimated_change_at_a_relaxed_volume_eV": {"solution_energy": -0.06, "barrier": -0.03}, "at_the_top": {"neighbours": {"Ir": {"count": 4, "shortest_Å": 2.89, "mean_Å": 3.0}, "Ta": {"count": 7, "shortest_Å": 2.52, "mean_Å": 2.72}}, "charge_e": -1.02, "volume_Å³": 19.0, "moment_μB": 0.0}, "moving_most_across_the_top": "Ta, 2.5 Å from the guest", "at_the_end": {"neighbours": {"Ir": {"count": 3, "shortest_Å": 2.74, "mean_Å": 2.76}, "Ta": {"count": 8, "shortest_Å": 2.62, "mean_Å": 2.87}}, "charge_e": -0.89, "volume_Å³": 19.2, "moment_μB": 0.0}, "jump_Å": 2.74, "neighbours_left_behind": 6, "other_atoms_that_moved_over_1_Å": ["Ta 1.8", "Ir 1.6", "Ta 1.2", "Ir 1.0"], "band": [[0.0, 0.0], [0.6, 0.7], [1.4, 1.27], [1.9, 0.73], [1.8, 0.95], [2.0, 1.58], [2.3, 1.37], [2.3, 1.43], [2.6, 1.16], [2.7, 1.0], [2.7, 0.74]], "other_bands'_tops_eV": ["1.61", "2.28 (unfinished)", "2.37 (unfinished)"], "moved_with_spin": false, "rise_in_the_cell's_pressure_from_start_to_top_GPa": 0.43}}, {"cell": 2, "solution_energy_eV": {"r²SCAN": -0.1, "PBEsol": -0.34, "RPBE": -0.19}, "barrier_eV": {"r²SCAN": 1.48, "PBEsol": 1.72, "RPBE": 1.43}, "top_over_the_element_eV": {"r²SCAN": 1.38, "PBEsol": 1.38, "RPBE": 1.25}, "end_over_start_eV": {"r²SCAN": 1.11, "PBEsol": 1.24, "RPBE": 1.08}, "log10_of_the_hop's_rate_per_s": {"100 °C": {"r²SCAN": -7.0, "PBEsol": -10.4, "RPBE": -6.4, "spread": 4.0}, "400 °C": {"r²SCAN": 2.1, "PBEsol": 0.3, "RPBE": 2.4, "spread": 2.1}}, "in_r²SCAN": {"start's_distance_from_the_void_Å": 0.3, "at_the_start": {"neighbours": {"Ir": {"count": 5, "shortest_Å": 2.56, "mean_Å": 2.71}, "Ta": {"count": 6, "shortest_Å": 2.57, "mean_Å": 2.78}}, "charge_e": -0.46, "volume_Å³": 17.1, "moment_μB": 0.0, "atoms_near": "Ir 1.49 2.08 -0.01; Ta -0.44 -0.72 -2.43; Ta -2.17 0.39 1.42; Ir 2.56 -0.47 0.62; Ta -1.02 2.36 -0.85; Ir -1.68 -2.13 -0.14; Ir -0.41 -1.43 2.27; Ta 0.83 0.89 2.62; Ta 0.96 -2.69 0.46; Ir -2.70 0.24 -1.04; Ta 2.25 0.23 -1.92"}, "host_atoms_displaced_over_1_Å_at_the_start": {}, "rise_in_the_cell's_pressure_on_insertion_GPa": 1.81, "estimated_change_at_a_relaxed_volume_eV": {"solution_energy": -0.05, "barrier": -0.09}, "at_the_top": {"neighbours": {"Ir": {"count": 6, "shortest_Å": 2.51, "mean_Å": 2.8}, "Ta": {"count": 5, "shortest_Å": 2.51, "mean_Å": 2.83}}, "charge_e": -0.35, "volume_Å³": 16.8, "moment_μB": 0.0}, "moving_most_across_the_top": "Ta, 2.5 Å from the guest", "at_the_end": {"neighbours": {"Ir": {"count": 5, "shortest_Å": 2.55, "mean_Å": 2.68}, "Ta": {"count": 6, "shortest_Å": 2.54, "mean_Å": 2.9}}, "charge_e": -0.3, "volume_Å³": 17.0, "moment_μB": 0.0}, "jump_Å": 2.09, "neighbours_left_behind": 5, "other_atoms_that_moved_over_1_Å": ["Ta 1.3"], "band": [[0.0, 0.0], [0.0, -0.03], [0.0, 0.03], [0.0, -0.04], [0.2, 0.3], [0.9, 1.0], [1.4, 1.33], [1.9, 1.51], [1.9, 1.27], [2.1, 1.14]], "band's_warnings": ["neb_end_point"], "other_bands'_tops_eV": ["1.51", "2.52 (unfinished)", "2.55 (unfinished)"], "moved_with_spin": false, "rise_in_the_cell's_pressure_from_start_to_top_GPa": 1.06}}, {"cell": 2, "took_the_site_of_a_host_atom": "Ir", "solution_energy_eV": {"r²SCAN": 1.0, "RPBE": 0.87}, "barrier_eV": {"r²SCAN": 3.17, "PBEsol": 3.0, "RPBE": 2.94}, "top_over_the_element_eV": {"r²SCAN": 4.16, "PBEsol": 3.81, "RPBE": 3.8}, "end_over_start_eV": {"r²SCAN": 3.11, "PBEsol": 3.08, "RPBE": 2.91}, "log10_of_the_hop's_rate_per_s": {"100 °C": {"r²SCAN": -29.9, "PBEsol": -27.7, "RPBE": -26.8, "spread": 3.1}, "400 °C": {"r²SCAN": -10.6, "PBEsol": -9.3, "RPBE": -8.8, "spread": 1.8}}, "in_r²SCAN": {"start's_distance_from_the_void_Å": 1.6, "at_the_start": {"neighbours": {"Ir": {"count": 5, "shortest_Å": 2.6, "mean_Å": 2.94}, "Ta": {"count": 8, "shortest_Å": 2.63, "mean_Å": 2.94}}, "charge_e": -0.56, "volume_Å³": 18.3, "moment_μB": 0.0}, "host_atoms_displaced_over_1_Å_at_the_start": {"Ir": 1, "Ta": 2}, "rise_in_the_cell's_pressure_on_insertion_GPa": 1.95, "estimated_change_at_a_relaxed_volume_eV": {"solution_energy": -0.06, "barrier": -0.11}, "at_the_top": {"neighbours": {"Ir": {"count": 4, "shortest_Å": 2.43, "mean_Å": 2.81}, "Ta": {"count": 6, "shortest_Å": 2.63, "mean_Å": 2.82}}, "charge_e": -0.6, "volume_Å³": 19.1, "moment_μB": 0.0, "atoms_near": "Ir 1.21 2.08 0.38; Ta -0.21 0.18 -2.61; Ir -0.56 -1.82 1.84; Ta -0.41 -2.48 -0.95; Ta -2.01 0.96 1.59; Ta 0.68 0.43 2.66; Ta 2.43 -0.06 -1.47; Ir -2.58 -1.25 0.08; Ta -2.71 1.06 -1.44; Ir 2.23 -1.63 1.78"}, "moving_most_across_the_top": "the guest", "at_the_end": {"neighbours": {"Ir": {"count": 3, "shortest_Å": 2.54, "mean_Å": 2.75}, "Ta": {"count": 8, "shortest_Å": 2.46, "mean_Å": 2.95}}, "charge_e": -0.64, "volume_Å³": 19.5, "moment_μB": 0.0}, "jump_Å": 2.8, "neighbours_left_behind": 8, "other_atoms_that_moved_over_1_Å": ["Ir 2.0", "Ta 1.8", "Ta 1.6", "Ir 1.1"], "band": [[0.0, 0.0], [0.2, 0.16], [0.1, 0.47], [0.0, 1.15], [0.1, 1.52], [0.9, 2.78], [1.6, 3.01], [1.9, 2.88], [2.3, 3.19], [2.8, 3.12], [2.8, 3.13]], "other_bands'_tops_eV": ["3.56", "1.79 (to no well)", "4.16 (unfinished)", "4.29 (unfinished)"], "moved_with_spin": false, "rise_in_the_cell's_pressure_from_start_to_top_GPa": 1.19}}, {"cell": 3, "barrier_eV": {"PBEsol": 0.82, "RPBE": 0.79}, "end_over_start_eV": {"PBEsol": 0.03, "RPBE": 0.09}, "log10_of_the_hop's_rate_per_s": {"100 °C": {"r²SCAN": 1.9, "PBEsol": 1.8, "RPBE": 2.2, "spread": 0.4}, "400 °C": {"r²SCAN": 7.1, "PBEsol": 7.0, "RPBE": 7.2, "spread": 0.2}}, "in_r²SCAN": {"start's_distance_from_the_void_Å": 0.7, "at_the_start": {"neighbours": {"Ir": {"count": 4, "shortest_Å": 2.58, "mean_Å": 2.68}, "Ta": {"count": 6, "shortest_Å": 2.61, "mean_Å": 2.89}}, "charge_e": -0.33, "volume_Å³": 17.8, "moment_μB": 0.0, "atoms_near": "Ir -2.15 1.42 -0.12; Ir -0.14 -1.10 -2.35; Ta 2.41 0.51 0.87; Ir 1.37 -2.32 -0.01; Ta 0.33 2.70 -0.08; Ta -2.39 -1.33 -0.76; Ir 0.77 -0.49 2.71; Ta -1.30 1.09 2.30; Ta -1.04 -2.14 1.80; Ta 2.55 -0.91 -1.90; Ir 2.39 1.89 -1.57"}, "host_atoms_displaced_over_1_Å_at_the_start": {"Ir": 1, "Ta": 1}, "rise_in_the_cell's_pressure_on_insertion_GPa": 2.25, "estimated_change_at_a_relaxed_volume_eV": {"solution_energy": -0.1, "barrier": 0.02}, "at_the_top": {"neighbours": {"Ir": {"count": 5, "shortest_Å": 2.49, "mean_Å": 2.73}, "Ta": {"count": 7, "shortest_Å": 2.62, "mean_Å": 3.02}}, "charge_e": -0.22, "volume_Å³": 17.5, "moment_μB": 0.0, "atoms_near": "Ir -0.02 -2.48 -0.31; Ir -1.96 0.28 1.69; Ta 0.43 1.83 1.83; Ta 1.34 0.29 -2.31; Ir 2.50 1.00 0.10; Ta -2.56 -0.25 -1.13; Ir -1.80 2.18 -0.26; Ir -0.83 -1.24 -2.64; Ta 2.55 -1.87 -0.09; Ta 1.92 -0.47 2.49; Ta 0.56 3.02 -1.09; Ir -0.89 1.64 -2.83; Ta -2.29 -2.34 1.10"}, "moving_most_across_the_top": "Ir, 5.8 Å from the guest", "at_the_end": {"neighbours": {"Ir": {"count": 6, "shortest_Å": 2.49, "mean_Å": 2.77}, "Ta": {"count": 6, "shortest_Å": 2.57, "mean_Å": 2.87}}, "charge_e": -0.25, "volume_Å³": 16.3, "moment_μB": 0.0}, "jump_Å": 2.62, "neighbours_left_behind": 5, "other_atoms_that_moved_over_1_Å": ["Ta 1.4", "Ir 1.1", "Ta 1.1"], "band": [[0.0, 0.0], [0.2, 0.1], [1.0, 0.22], [1.5, 0.51], [1.9, 0.66], [2.1, 0.75], [2.4, 0.61], [2.6, 0.34], [2.7, 0.19], [2.6, 0.03]], "other_bands'_tops_eV": ["0.68 (to no well)", "3.32 (unfinished)"], "moved_with_spin": false, "rise_in_the_cell's_pressure_from_start_to_top_GPa": -0.2}}, {"cell": 3, "barrier_eV": {"PBEsol": 0.88, "RPBE": 0.92}, "end_over_start_eV": {"PBEsol": 0.44, "RPBE": 0.48}, "log10_of_the_hop's_rate_per_s": {"100 °C": {"r²SCAN": 0.0, "PBEsol": 1.0, "RPBE": 0.4, "spread": 1.0}, "400 °C": {"r²SCAN": 6.0, "PBEsol": 6.6, "RPBE": 6.2, "spread": 0.6}}, "in_r²SCAN": {"start's_distance_from_the_void_Å": 0.4, "at_the_start": {"neighbours": {"Ir": {"count": 4, "shortest_Å": 2.53, "mean_Å": 2.63}, "Ta": {"count": 8, "shortest_Å": 2.56, "mean_Å": 3.03}}, "charge_e": -0.57, "volume_Å³": 17.1, "moment_μB": 0.0}, "host_atoms_displaced_over_1_Å_at_the_start": {}, "rise_in_the_cell's_pressure_on_insertion_GPa": 2.39, "estimated_change_at_a_relaxed_volume_eV": {"solution_energy": -0.11, "barrier": 0.02}, "at_the_top": {"neighbours": {"Ir": {"count": 4, "shortest_Å": 2.53, "mean_Å": 2.63}, "Ta": {"count": 7, "shortest_Å": 2.57, "mean_Å": 2.99}}, "charge_e": -0.42, "volume_Å³": 17.5, "moment_μB": 0.0}, "moving_most_across_the_top": "the guest", "at_the_end": {"neighbours": {"Ir": {"count": 4, "shortest_Å": 2.45, "mean_Å": 2.59}, "Ta": {"count": 7, "shortest_Å": 2.54, "mean_Å": 2.94}}, "charge_e": -0.43, "volume_Å³": 16.9, "moment_μB": 0.0}, "jump_Å": 2.19, "neighbours_left_behind": 4, "other_atoms_that_moved_over_1_Å": [], "band": [[0.0, 0.0], [0.2, 0.1], [0.4, 0.3], [0.9, 0.49], [1.1, 0.47], [1.3, 0.65], [1.8, 0.98], [2.2, 0.82], [2.3, 0.75], [2.2, 0.6], [2.2, 0.52]], "other_bands'_tops_eV": ["1.11", "1.62 (unfinished)", "1.75 (unfinished)", "2.61 (unfinished)", "2.75 (unfinished)"], "moved_with_spin": false, "rise_in_the_cell's_pressure_from_start_to_top_GPa": -0.22}}], "run_times": ["a search for paths on the learned potential PET-MAD-S 1.6 (101 atoms): 5,062 s on 16 vCPUs (Intel Xeon).", "r²SCAN relaxations and elastic bands in our DFT code, for a guest in a void, 12 runs (101 atoms): 56 to 208 s each on one H100.", "searches for saddles and their ends with a learned potential, and not DFT, 6 runs (101 atoms): 100 to 155 s each on one shared H100.", "searches for lower electronic states, and single points in r²SCAN, PBEsol and RPBE, in our DFT code, 7 runs (100 to 101 atoms): 60 to 180 s each on one H100.", "r²SCAN relaxation of an element's crystal in our DFT code (2 atoms): 31 s on 8 vCPUs (AMD EPYC 9755).", "PBEsol relaxation of an element's crystal in our DFT code (2 atoms): 14 s on 8 vCPUs (AMD EPYC 9755).", "RPBE relaxation of an element's crystal in our DFT code (2 atoms): 13 s on 8 vCPUs (AMD EPYC 9755).", "searches for lower electronic states, and single points in r²SCAN, PBEsol and RPBE, in our DFT code, 2 runs (100 atoms): 58 to 59 s each on one H200."]}